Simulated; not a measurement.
{"title": "Pd dissolved in Mo₃Al", "series": ["Guests in Mo₃Al, on the Al site", "Guests in Mo₃Al, on the Mo site", "Pd in intermetallic compounds, on a host atom's site"], "method": "Plane-wave PAW DFT in our DFT code, in a neutral periodic cell of the ideal crystal, of fixed size, at 0 K, with no zero-point energy or spin–orbit coupling. The learned potential PET-MAD-S 1.6 proposed starting structures, and gives none of the values. r²SCAN relaxed them with quicker settings: a 2×2×2 k-mesh, a smearing of 0.2 eV, coarser grids, larger cores for a host's late metals, and plane waves that fade out around 390 eV. r²SCAN's energies are single points at those structures, on a 5×5×5 mesh (interpolated from a coarser one) with that cutoff at 450 eV and a search for lower electronic and magnetic states, and are extrapolated from a smearing of 0.1 eV to none. PBEsol, RPBE and optB86b-vdW gave single points on the coarse mesh, with spin only where r²SCAN has moments and with those structures stretched to each one's own lattice, and take r²SCAN's correction for the mesh.", "definitions": "A solution energy is that of putting one guest atom in the crystal, and is positive where that costs energy. The guest comes from face-centred cubic Pd. A removed host atom goes to a reservoir at either of two limits. Each is where the host meets that pure element (body-centred cubic Mo; face-centred cubic Al) or, if that comes first, where the other element's vacancies cost nothing. Each method has its own limits, which are named as in r²SCAN. These are outer bounds, which ignore antisites, the host's other compounds and any that the guest would form. A relaxation volume is by how much the defect would swell a free crystal, from the cell's pressure. The strain energy is roughly what that swelling would take off the solution energy, and hasn't been taken off. A route's highest saddle includes the making of any vacancy, and so is its activation energy in equilibrium, along its easiest direction. Routes and sites that aren't listed aren't compared, and may be lower.", "known_errors": "These solution energies haven't been checked against measurements. In compounds, activation energies were on average 51% off the measured ones, and 9 of 10 were too high. That misses our mark for the values. In tests, a final mesh 1.6 times as dense moved 9 solution energies by 0.03 eV on average (0.9% of their size, and 0.06 eV at most). Cells of twice the size moved 15 solution energies by 0.05 eV on average (1.4% of their size, and 0.19 eV at most). VASP in our DFT code's place moved 9 solution energies by 0.01 eV on average (0.3% of their size, and 0.03 eV at most).", "doubts": ["Some of these results are doubtful; see the notes after them."], "host": {"name": "Mo₃Al", "structure": "Cr₃Si type (A15)", "space_group": "Pm-3n (223)", "r²SCAN lattice constants, Å": [4.947, 4.947, 4.947], "r²SCAN bulk modulus, GPa": 235, "supercell": "128 sites, at least 13.99 Å from their images", "formation energy, eV per atom": {"r²SCAN": -0.26, "PBEsol": -0.24, "RPBE": -0.23, "optB86b-vdW": -0.23}, "r²SCAN mean Bader charges, e": {"Mo": -0.39, "Al": 1.18}, "r²SCAN chemical potentials, in eV from the pure elements'": {"Mo-rich": {"Mo": 0.0, "Al": -1.03}, "Al-rich": {"Mo": -0.34, "Al": 0.0}}}, "sites": {"on the Mo site": {"solution energy, eV": {"against pure Mo": {"r²SCAN": 0.94, "PBEsol": 0.85, "RPBE": 0.84, "optB86b-vdW": 0.85}, "Mo-rich": {"r²SCAN": 0.94, "PBEsol": 0.85, "RPBE": 0.84, "optB86b-vdW": 0.85}, "Al-rich": {"r²SCAN": 0.6, "PBEsol": 0.54, "RPBE": 0.53, "optB86b-vdW": 0.55}}, "agreement": "r²SCAN, PBEsol, RPBE and optB86b-vdW put its value against pure Mo from 0.84 to 0.94 eV, a spread of 11% of r²SCAN's value.", "in r²SCAN": {"guest's nearest atoms' distances, Å": {"Mo": [2.56, 2.57, 3.05, 3.05, 3.05, 3.05, 3.06, 3.06, 3.06, 3.06], "Al": [2.73, 2.73, 2.73, 2.74]}, "guest's Bader charge, e": -1.25, "guest's Bader volume, Å³": 19.1, "guest's moment, μB": 0.0, "relaxation volume, Å³": 0.8, "those distances in the perfect crystal, Å": {"Mo": [2.47, 2.47, 3.03, 3.03, 3.03, 3.03, 3.03, 3.03, 3.03, 3.03], "Al": [2.77, 2.77, 2.77, 2.77]}, "guest's distance from the site, Å": 0.0, "largest move of a host atom, Å": 0.09, "strain energy of the fixed cell, eV": 0.0, "atoms around the guest (x y z from it, Å)": "Mo 2.56 0.00 0.01; Mo -2.57 0.00 0.00; Al -1.22 0.00 -2.44; Al 1.22 2.44 0.00; Al 1.22 -2.45 0.00; Al -1.22 0.00 2.45; Mo 1.26 1.24 -2.49; Mo -1.26 2.49 -1.23; Mo 1.26 -1.24 -2.49; Mo -1.26 2.49 1.24; Mo 1.26 -1.24 2.49; Mo -1.27 -2.49 1.24; Mo -1.27 -2.49 -1.24; Mo 1.27 1.24 2.49"}}, "on the Al site": {"solution energy, eV": {"against pure Al": {"r²SCAN": 1.46, "PBEsol": 1.23, "RPBE": 1.31, "optB86b-vdW": 1.25}, "Mo-rich": {"r²SCAN": 0.44, "PBEsol": 0.27, "RPBE": 0.38, "optB86b-vdW": 0.34}, "Al-rich": {"r²SCAN": 1.46, "PBEsol": 1.23, "RPBE": 1.31, "optB86b-vdW": 1.25}}, "agreement": "r²SCAN, PBEsol, RPBE and optB86b-vdW put its value against pure Al from 1.23 to 1.46 eV, a spread of 16% of r²SCAN's value.", "in r²SCAN": {"guest's nearest atoms' distances, Å": {"Mo": [2.77, 2.77, 2.77, 2.78, 2.78, 2.78, 2.78, 2.78, 2.78, 2.78, 2.78, 2.78]}, "guest's Bader charge, e": -0.97, "guest's Bader volume, Å³": 16.4, "guest's moment, μB": 0.0, "relaxation volume, Å³": 1.4, "those distances in the perfect crystal, Å": {"Mo": [2.77, 2.77, 2.77, 2.77, 2.77, 2.77, 2.77, 2.77, 2.77, 2.77, 2.77, 2.77]}, "guest's distance from the site, Å": 0.0, "largest move of a host atom, Å": 0.02, "strain energy of the fixed cell, eV": 0.0, "atoms around the guest (x y z from it, Å)": "Mo 1.25 0.00 -2.48; Mo 0.00 -2.48 1.25; Mo -2.48 1.25 0.00; Mo 2.48 1.25 0.00; Mo -1.25 0.00 2.48; Mo 0.00 2.48 -1.25; Mo 2.48 -1.25 0.00; Mo 1.25 0.00 2.48; Mo 0.00 2.48 1.25; Mo -1.25 0.00 -2.48; Mo 0.00 -2.48 -1.25; Mo -2.48 -1.25 0.00"}}}, "compared": {"Mo-rich": {"lowest of these sites": {"r²SCAN": "Al site", "PBEsol": "Al site", "RPBE": "Al site", "optB86b-vdW": "Al site"}, "each route's highest saddle over the guest on its lowest site, eV": {"by Mo vacancies": {"r²SCAN": 6.32, "PBEsol": 6.35, "RPBE": 5.76, "optB86b-vdW": 6.03}}}, "Al-rich": {"lowest of these sites": {"r²SCAN": "Mo site", "PBEsol": "Mo site", "RPBE": "Mo site", "optB86b-vdW": "Mo site"}, "each route's highest saddle over the guest on its lowest site, eV": {"by Mo vacancies": {"r²SCAN": 5.47, "PBEsol": 5.45, "RPBE": 5.0, "optB86b-vdW": 5.21}}}}, "notes_on_the_results": {"doubts": ["The route by Mo vacancies has doubts, which its own record lists."]}, "run_times": ["r²SCAN relaxation of the perfect supercell, in our DFT code (128 atoms): 73 s on 16 vCPUs (AMD EPYC).", "r²SCAN single points at the full cutoff, on the fine mesh with a search for lower electronic states, and on the coarse mesh, in our DFT code, 3 runs (128 atoms): 38 to 45 s each on one H100.", "single points in PBEsol, RPBE, optB86b-vdW, in our DFT code, 3 runs (128 atoms): 12 s each on one H100.", "relaxations of a reference crystal or molecule in each functional, in our DFT code, 8 runs (1 to 8 atoms): 5 to 21 s each on 8 vCPUs (AMD EPYC, Intel Xeon).", "a search for single sites' forms with the learned potential PET-MAD-S 1.6, which only proposes structures, 2 runs (128 atoms): 84 to 173 s each on 4 vCPUs (AMD EPYC).", "r²SCAN relaxations of one site, in our DFT code, 2 runs (128 atoms): 164 to 213 s each on 8 vCPUs (AMD EPYC 9755, Intel Xeon 6975P-C)."]}